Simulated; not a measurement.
{"formula": "TaWMo2", "space_group": "Immm", "property": "relaxed structure and formation energy", "method": {"name": "r²SCAN", "program": "dft", "known_error": "On alloys and other crystals with few anions or none in our tests, it missed measured formation enthalpies by 0.05 eV per atom and volumes by 1.5% on average. Its competing phases and elements may have used any of our builds. Put on one zero, their energies agreed within 0.13 meV per atom in nine of ten, but about one magnetic run in fifty ended in another state."}, "notes": ["A learned potential took the relaxation's first steps, and DFT finished it. No distortion of lower symmetry was looked for, except any that an order of spins or orbitals brings, so the crystal may be unstable against one.", "The values with spin–orbit coupling rest on a further run, with no atom moved. All the others leave it out.", "The hull is built from a list of measured and predicted phases of these elements, in the same method. Most of those were relaxed by a learned potential and then loosely by DFT, which in a few left the potential's cell as it was.", "In our tests the cohesive energies of 22 transition metals missed by 0.4 eV per atom on average, and a compound carries its elements' errors in proportion.", "The states at the Fermi level are averaged over about 0.1 eV.", "The formation energy is relative to bcc Ta, bcc W and bcc Mo."], "caution": "Some of these results are doubtful; see the notes after them.", "values": {"formation_energy_eV_per_atom": -0.104, "energy_above_hull_meV_per_atom": 39, "cohesive_energy_eV_per_atom": 6.9, "band_gap_eV": 0.0, "states_at_fermi_level_per_eV_per_atom": 0.38, "unenhanced_sommerfeld_coefficient_mJ_per_K2_per_mol_of_atoms": 0.9, "density_g_per_cm3": 14.26, "volume_Å3_per_atom": 16.21, "magnetic_order": "none", "formation_energy_with_spin_orbit_eV_per_atom": -0.103, "band_gap_with_spin_orbit_eV": 0.0, "states_at_fermi_level_with_spin_orbit_per_eV_per_atom": 0.38, "dimensions_of_bonding": 3, "is_polar": false, "nearest_neighbours_Å": {"W–Mo": 2.73, "Ta–W": 2.77}, "neighbours": {"Ta": "4 W at 2.77 Å, 8 Mo (4 at 2.78 and 4 at 3.17 Å) and 2 Ta at 3.19 Å", "W": "8 Mo (4 at 2.73 and 4 at 3.21 Å), 4 Ta at 2.77 Å and 2 W at 3.19 Å", "Mo": "4 W (2 at 2.73 and 2 at 3.21 Å), 6 Mo (4 at 2.77 and 2 at 3.19 Å) and 4 Ta (2 at 2.78 and 2 at 3.17 Å)"}, "lowest_mixture_of_other_formulas": [{"formula": "Ta2W3Mo4", "space_group": "P-3m1", "share_of_atoms": 0.75, "formation_energy_eV_per_atom": -0.131, "structure_is_from": "Alexandria"}, {"formula": "TaMo2", "space_group": "I4/mmm", "share_of_atoms": 0.25, "formation_energy_eV_per_atom": -0.182, "structure_is_from": "OQMD"}], "energy_above_that_mixture_meV_per_atom": 39}, "structure": {"cell": {"a": 3.189, "b": 4.522, "c": 8.992}, "sites": [["Ta", "2a", 0, 0, 0], ["W", "2c", 0.5, 0.5, 0], ["Mo", "4j", 0.5, 0, 0.2532]], "relaxed_in": "r²SCAN", "before_relaxation": {"source": "a calculated one from the Alexandria database", "space_group": "Immm", "cell": {"a": 3.204, "b": 4.546, "c": 9.02}, "sites": [["Ta", "2a", 0, 0, 0], ["W", "2c", 0.5, 0.5, 0], ["Mo", "4j", 0.5, 0, 0.2529]]}}, "notes_on_the_results": {"notes": ["Another structure of this formula, one from OQMD in space group Fm-3m, lies 37 meV per atom below the crystal. That structure has a formation energy of −0.141 eV per atom and 16.1 Å³ per atom, and is listed with 4 atoms in its primitive cell. On its own mesh of k-points, that structure's gap is zero in r²SCAN.", "No lower state came from starting with parallel spins."]}, "run_times": {"relaxation_and_ground_state": ["The learned potential PET-MAD, first guess at the structure, which DFT may not use (4 atoms): 10 s on 4 vCPUs (AMD EPYC).", "r²SCAN single point, 4 runs (4 atoms): from 8 s to 15 s (both of those: 480 k-points, spin-polarised, light settings) on 4 vCPUs (Intel Xeon), summing to 43 s.", "r²SCAN relaxation (4 atoms, 512 k-points, 5 steps): 21 s on 4 vCPUs (Intel Xeon).", "r²SCAN relaxation (4 atoms, 3,456 k-points, 7 steps): 9 s on 16 vCPUs (AMD EPYC).", "r²SCAN single point with band energies (4 atoms, 648 k-points, bands at 520 k-points): 16 s on 4 vCPUs (Intel Xeon).", "r²SCAN single point with density of states (4 atoms, 3,087 k-points): 7 s on 16 vCPUs (AMD EPYC).", "r²SCAN+SOC single point with density of states (4 atoms, 3,087 k-points): 21 s on 16 vCPUs (Intel Xeon).", "Together these used 16 vCPU-minutes."]}}